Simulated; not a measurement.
{"formula": "CdTe", "space_group": "P6_3mc", "property": "phonon-limited carrier mobility", "of": {"carriers": "electrons"}, "method": {"name": "Iterated Boltzmann equation with all phonons and electron–phonon matrix elements in PBEsol at the structure given, dipoles and quadrupoles included, on bands that our own script fitted to HSE06's, with spin–orbit coupling in the bands but not in the permittivities", "program": "ABINIT 10.8.3, and our DFT code for HSE06's bands", "known_error": "It leaves out defects, dopants and two-phonon scattering, and in our tests on ten mobilities it gave 0.7 to 3.2 times the measured value, and typically 1.7 times."}, "notes": ["The conductivity mass is the harmonic mean over three axes.", "Values without an axis are means over directions.", "The acoustic phonons' share is that of the resistivity's mean over directions, on the coarser mesh of wavevectors.", "The remaining notes are on the crystal's structure and ground state.", "The gap in r²SCAN+rVV10 is typically 20 to 30% too narrow, by our tests.", "With spin–orbit coupling a gap in r²SCAN+rVV10 is usually too narrow, so it needn't be nearer the real one than the gap without."], "caution": "Some of these results are doubtful; see the notes after them.", "values": {"drift_mobility_300K_cm2_per_V_s": 1500, "drift_mobility_by_axis_300K_cm2_per_V_s": {"a": 1500, "c": 1500}, "weighted_mobility_300K_cm2_per_V_s": 48, "diffusion_coefficient_300K_cm2_per_s": 39, "momentum_relaxation_time_300K_fs": 92, "acoustic_branches_share_of_resistance_to_nearest_5_percent": 0, "conductivity_mass_300K_in_electron_masses": 0.11, "conductivity_mass_by_axis_300K_in_electron_masses": {"a": 0.11, "c": 0.099}, "density_of_states_mass_of_all_valleys_300K_in_electron_masses": 0.1, "effective_density_of_states_300K_1e19_per_cm3": 0.081, "modelled_seebeck_coefficient_at_1e18_per_cm3_300K_microvolt_per_K": -200, "modelled_highest_power_factor_300K_microwatt_per_cm_K2": 11, "electronic_permittivity": 7.3, "static_permittivity": 10.3, "highest_phonon_energy_meV": 21}, "structure": {"cell": {"a": 4.605, "c": 7.55}, "sites": [["Cd", "2b", "1/3", "2/3", 0], ["Te", "2b", "1/3", "2/3", 0.3742]], "relaxed_in": "r²SCAN+rVV10", "starting_structure": "a calculated one from the Materials Project"}, "ground_state": {"method": "r²SCAN+rVV10", "program": "our DFT code", "energy_above_hull_meV_per_atom": 0, "magnetic_order": "none"}, "notes_on_the_results": {"notes": ["The electrons lie in one valley at Γ.", "The permittivities are PBEsol's, with its gap widened by 0.93 eV, as much as HSE06 widens it between PBEsol's edges. 1/ε∞ − 1/ε₀, together with the polar phonons' energy, sets how strongly those of long wavelength scatter. At shorter wavelengths the scattering keeps more of PBEsol's own screening.", "The Seebeck coefficient and the power factor are from a model with these carriers alone, in which the conductivity is a power of the energy, fitted to the Boltzmann equation's solution. The power factor is the highest within the doping that the model covers, at about 2 × 10¹⁸ per cm³. The power factor is still rising there, but the model covers no higher doping. The model leaves out scattering by dopants, screening by their carriers, and phonon drag. In our tests on 19 samples of seven crystals, within the doping that it covers, it gave 0.3 to 1.4 times the measured Seebeck coefficients, and typically 0.8 times. It gave 1.2 to 6 times four measured power factors.", "With PBEsol's own bands (conductivity mass 0.057 mₑ) and electronic permittivity (9.2), the mobility would be about 3.5 times as high. With a third as many wavevectors for the carriers, the mobility is 10% higher, so a finer mesh would probably lower it further.", "PBEsol's direct gap at the edge is only 0.38 eV, so it mixes the valence and conduction states too much, which tends to make the mobility too high."]}, "run_times": {"this_property": ["ABINIT, PBEsol search for band valleys with its ground state (4 atoms, bands with spin–orbit coupling): 7.7 min on 32 vCPUs (AMD EPYC).", "ABINIT, PBEsol DFPT electron–phonon coupling with its ground state and iterative Boltzmann mobilities (4 atoms, 32-point q-mesh, k-meshes up to 120×120×68 near the band edge, bands with spin–orbit coupling): 57 min on 60 vCPUs (AMD EPYC)."]}}